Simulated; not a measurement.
{"formula": "CaCuP2", "space_group": "Cmcm", "property": "orbital make-up of the electronic states", "method": {"name": "r²SCAN, with Löwdin's projections of the states", "program": "our DFT code", "known_error": "In our tests on 61 crystals, our DFT code and VASP agreed within 0.05 eV on a centre and 1 point on a share nine times in ten, but another choice of orbitals often changes a share by 10 to 60% of itself, and typically moves a centre by 0.1 eV, or by 0.3 for an early metal's d and 0.7 for a metal's p."}, "notes": ["Our DFT code projects the states on free atoms' orbitals, made orthogonal by Löwdin's method, and our own script averages over energy, so counts and shares are approximate.", "A shell's centre is the mean energy of the middle 80% of its filled states, over all its element's atoms, and its marks are the means around their 10% and 90% points. Its count includes its share of the bonds, so a formally empty shell has one too.", "Energies are from the Fermi level, and states are counted down to −12 eV, or −17 for P 3p. A shell may have gaps between its marks, so its centre is a mean and needn't be a level. Weight in a distant band can pull a mark far out, and the centre too.", "Densities of states are of both spins, and are converged to about 5%, except beside narrow peaks and in dips. Those at the Fermi level are averaged over about 0.1 eV, so beside a steep edge they take in its tail.", "The rest of the states lies in shells that aren't named, such as most elements' outer s, or in no orbital, as between the atoms. Most metals' empty p shells aren't projected on, so their neighbours' counts and shares take in part of that weight.", "The empty d shell of Ca is projected on for the shares, and not for the counts.", "The d shell of Ca is wide enough to take in part of the neighbours' states, so its weight at the Fermi level can be too high."], "structure": {"cell": {"a": 4.119, "b": 15.545, "c": 4.339}, "sites": [["Ca", "4c", 0, 0.1045, 0.25], ["Cu", "4c", 0, 0.322, 0.25], ["P", "4c", 0, 0.4704, 0.25], ["P", "4c", 0, 0.7471, 0.25]], "relaxed_in": "r²SCAN", "starting_structure": "a calculated one from the Alexandria database"}, "values": {"filled_shells": {"Cu 3d": {"electrons_per_atom": 9.7, "centre_eV": -3.81, "lower_mark_eV": -5.1, "upper_mark_eV": -2.3}, "P 3p": {"electrons_per_atom": 4.1, "centre_eV": -3.81, "lower_mark_eV": -7.3, "upper_mark_eV": -0.9}}, "states_at_the_fermi_level_per_eV_per_atom": 0.25, "mean_states_per_eV_per_atom_in_ranges_from_the_fermi_level": {"−1.5 to 0 eV": 0.35, "−0.3 to 0 eV": 0.3, "0 to 0.3 eV": 0.23, "0 to 1.5 eV": 0.24}, "shares_at_the_fermi_level_percent": {"P 3p": 63, "Cu 3d": 13, "Ca 3d": 11, "the rest": 13}, "states_at_the_fermi_level_per_eV_per_atom_of_its_element": {"Ca 3d": 0.11, "Cu 3d": 0.13, "P 3p": 0.31}}, "ground_state": {"method": "r²SCAN", "program": "our DFT code", "energy_above_hull_meV_per_atom": 121, "magnetic_order": "none"}, "notes_on_the_results": {"notes": ["Within 1.5 eV of the Fermi level the density of states, per eV and atom and averaged over about 0.1 eV, is highest (0.48) at −1.40 eV. Within 1.5 eV of the Fermi level it is lowest (0.20) at +1.00 eV."]}, "run_times": {"this_property": ["Our DFT code, r²SCAN single point with density of states, 2 runs (8 atoms, 648 k-points, 4,335-point k-mesh for the density of states): 21 to 25 s each on 16 vCPUs (AMD EPYC).", "Of these, the runs added for the analysis of the shells (methods run: r²SCAN) used 6.7 vCPU-minutes.", "Of these, the runs added for the analysis of the Fermi level (methods run: r²SCAN) used 5.6 vCPU-minutes.", "A calculation may also rest on runs that weren't added for it."]}}